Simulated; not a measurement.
{"formula": "BaHgZnF6", "space_group": "P312", "property": "relaxed structure and formation energy", "method": {"name": "r²SCAN", "program": "dft", "known_error": "On oxides and halides in our tests, it missed measured formation enthalpies by 0.07 eV per atom and volumes by 1% on average. Its competing phases and elements may have used any of our builds. Put on one zero, their energies agreed within 0.13 meV per atom in nine of ten, but about one magnetic run in fifty ended in another state."}, "notes": ["A learned potential took the relaxation's first steps, and DFT finished it. No distortion of lower symmetry was looked for, except any that an order of spins or orbitals brings, so the crystal may be unstable against one.", "The values with spin–orbit coupling rest on a further run, with no atom moved. All the others leave it out.", "The hull is built from a list of measured and predicted phases of these elements, in the same method. Most of those were relaxed by a learned potential and then loosely by DFT, which in a few left the potential's cell as it was.", "The formation energy is relative to bcc Ba, solid Hg, hcp Zn and F₂ molecules.", "Our list of phases has no other structure of this formula, so none was compared.", "The gap of a halide in r²SCAN is typically 25 to 35% too narrow, by our tests."], "structure": {"cell": {"a": 5.729, "c": 5.472}, "sites": [["Ba", "1a", 0, 0, 0], ["Hg", "1d", "1/3", "2/3", 0.5], ["Zn", "1f", "2/3", "1/3", 0.5], ["F", "6l", 0.3807, 0.0347, 0.7114]], "relaxed_in": "r²SCAN", "before_relaxation": {"source": "a calculated one from the Alexandria database", "space_group": "P312", "cell": {"a": 5.837, "c": 5.524}, "sites": [["Ba", "1a", 0, 0, 0], ["Hg", "1d", "1/3", "2/3", 0.5], ["Zn", "1f", "2/3", "1/3", 0.5], ["F", "6l", 0.3796, 0.0338, 0.7126]]}}, "values": {"formation_energy_eV_per_atom": -2.754, "energy_above_hull_meV_per_atom": 58, "cohesive_energy_eV_per_atom": 3.78, "band_gap_eV": 3.49, "gap_is_direct": false, "least_direct_gap_eV": 3.68, "density_g_per_cm3": 5.52, "volume_Å3_per_atom": 17.29, "magnetic_order": "none", "formation_energy_with_spin_orbit_eV_per_atom": -2.747, "band_gap_with_spin_orbit_eV": 3.42, "least_direct_gap_with_spin_orbit_eV": 3.55, "dimensions_of_bonding": 3, "is_polar": false, "nearest_neighbours_Å": {"Zn–F": 2.04, "Hg–F": 2.3, "Ba–F": 2.62}, "neighbours": {"Ba": "6 F at 2.62 Å [BaF₆ octahedron, angles 87 to 98°]", "Hg": "6 F at 2.30 Å [HgF₆ octahedron, angles 75 to 97°]", "Zn": "6 F at 2.04 Å [ZnF₆ octahedron]", "F": "1 Zn at 2.04 Å, 1 Hg at 2.30 Å (Zn–F–Hg 99°) and 1 Ba at 2.62 Å"}, "shortest_distances_of_other_pairs_Å": {"Hg–Zn": 3.31}, "lowest_mixture_of_other_formulas": [{"formula": "Ba6Zn7F26", "space_group": "C2/m", "share_of_atoms": 0.619, "formation_energy_eV_per_atom": -3.351, "structure_is_from": "the Materials Project"}, {"formula": "HgF2", "space_group": "Fm-3m", "share_of_atoms": 0.309, "formation_energy_eV_per_atom": -1.614, "structure_is_from": "the Materials Project"}, {"formula": "Ba2HgF6", "space_group": "P-3", "share_of_atoms": 0.071, "formation_energy_eV_per_atom": -3.334, "structure_is_from": "our own calculations"}], "energy_above_that_mixture_meV_per_atom": 58}, "notes_on_the_results": {"notes": ["Through its 6 F, Ba shares corners with 6 Hg and 6 Zn. Through its 6 F, Hg shares edges with 3 Zn, and corners with 6 Ba. Through its 6 F, Zn shares edges with 3 Hg, and corners with 6 Ba.", "No moments survive from a start with parallel spins.", "The band gap is indirect, from a point near k = (0.34, 0.33, 0.1) to Γ. The least direct gap lies at Γ. Here k is in the reciprocal axes of the conventional cell."]}, "run_times": {"relaxation_and_ground_state": ["The learned potential PET-MAD, first guess at the structure, which DFT may not use (9 atoms): 8 s on 4 vCPUs (AMD EPYC).", "r²SCAN single point, 3 runs (9 atoms): from 9 s (4×4×4 k-mesh) to 16 s (4×4×4 k-mesh, spin-polarised) on 4 vCPUs (Intel Xeon), summing to 39 s.", "r²SCAN relaxation (9 atoms, 4×4×4 k-mesh, 5 steps): 14 s on 4 vCPUs (Intel Xeon).", "r²SCAN single point with band energies, 3 runs (9 atoms, 80 k-points): from 10 s (bands at 15 k-points) to 20 s (bands at 67 k-points) on 4 vCPUs (Intel Xeon), summing to 43 s.", "r²SCAN+SOC single point with band energies (9 atoms, 4×4×4 k-mesh, bands at 11 k-points): 27 s on 4 vCPUs (Intel Xeon).", "Together these used 8.7 vCPU-minutes."]}}